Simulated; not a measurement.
{"property": "XPS core-level shifts at a defect", "host": "4H-SiC", "formula": "SiC", "space_group": "P6_3mc", "defect": "Si on a site of C next to an interstitial F", "symbol": "Si_C–F_i(+1)", "charge": 1, "series": ["Core-level shifts of F in 4H-SiC", "Core-level shifts of the host's atoms around an interstitial guest next to Si on a site of C in 4H-SiC"], "method": "Every value is calculated by DFT, and not measured, in the plane-wave PAW program VASP 6.6.1. The cell has 160 sites, on a lattice from r²SCAN in our DFT code, with one mean-value k-point, a cutoff of 410 eV and the PAW files C, F and Si_GW. The start is the lowest state of this charge in an earlier search of many sites, shapes and spins, in r²SCAN and HSE06. Its relaxation is in the meta-GGA r²SCAN, as a closed shell. That state's bonds, charges and core levels are used to choose at most three atoms, within 5.5 Å of the defect. On that structure, r²SCAN, the screened hybrid HSE06 and the GGA PBEsol give each one's binding energy as the difference of two total energies (ΔSCF), without and with a whole core hole. Its electron leaves the cell, the valence electrons relax, and the atoms and the other core electrons are held. The hole has no spin, and there is no spin–orbit coupling. Such an energy holds a constant of the PAW file, so only its shift is given, from a reference in the same supercell. Our own code aligns each cell with the perfect one by its far atoms' core levels, and takes out the potential of a charged defect's images, as Kumagai and Oba's point charges (Phys. Rev. B 89, 195205) in the crystal's calculated static permittivity. Bader charges are from critic2, with the smooth valence density summed in the whole density's basins, so they can differ from all-electron ones. The warm-ups start from neutral atoms' density, which in a charged cell draws a harmless warning from VASP's mixer (BRMIX).", "definitions": "A positive shift is to a higher binding energy. It's that between two peaks of one sample, with one Fermi level, in the limit of few defects. A defect that moves the Fermi level also moves all the peaks together, which isn't counted. A charged defect's own potential is counted, with no screening by free carriers or by a nearby defect of the other sign. The initial-state part is from the Kohn–Sham core level in the ground state, and the screening part is the rest, which is negative where the electrons screen the hole better than at the reference. The final state is the one that an SCF with a closed shell reached, and there are no satellites, widths or intensities. Few atoms lie beside a dilute defect, so a shift doesn't show that its peak could be seen. A small v is a vacancy.", "lab_check": "This method missed its lab check, whose mark was a mean miss of 25%. On 36 shifts of a host's atom with one or two known bonds changed, r²SCAN's mean miss was 0.63 eV, or 56% of the measured shifts' mean size (59% in HSE06 and 52% in PBEsol). Of the 34 that were measured at 0.3 eV or more, it gave 33 the right sign and 1 almost no shift, but it gave the smaller shift of Si–H in silicon the wrong sign. All are lines of O, C, Si, Ge or As, so no metal's line was checked, and none was measured at a lone defect in a bulk crystal. They are of the same bond at a surface, at an interface or in a film, where its strain, screening and charge differ. Our shift was too large in 13 of the 14 where our defect was charged (mostly O–H), and too small in 15 of the 22 where it was neutral. On 6 shifts between two forms of a guest, mostly in heavily doped or implanted samples, r²SCAN's mean miss was 2.55 eV (89%), with every sign right. Most of that miss is from two shifts in SiO₂ between forms of opposite charge, which it made about 2.5 times too large.", "known_error": "In our tests in r²SCAN, a cell about twice as large moved 35 shifts at 16 charged defects by a mean 0.02 eV (1.5% of their mean size) and at most 0.08, and 12 shifts at 6 neutral ones by a mean 0.04 eV (6%) and at most 0.15, at a deep defect in silicon. A cutoff of 600 eV with harder PAW files for the light elements moved 20 shifts by a mean 0.01 eV (0.7%). Like atoms' core levels in the perfect cells differ by up to 0.04 eV, and mostly by under 0.01, so a shift of under 0.1 eV means little. Searching 61 defects again, with three times the random moves, found a lower state at 7 of their 183 stable charges (4%).", "notes": ["In our tests on a few gas molecules, the frozen core of this PAW file for Si made Si 2p shifts about 10% larger than all-electron ΔSCF's in PySCF with bonds to F or Cl, and about 20% with bonds to O."], "lines": [{"line": "F 1s", "atom": "F2", "which": "the defect's own F", "neighbours_in_r²SCAN": "2 Si at 1.64 to 1.67 Å", "against": "the line of F_C(+1) in the same crystal", "shift_eV": {"r²SCAN": 0.41, "HSE06": 0.41, "PBEsol": 0.45}, "agreement_between_methods": "The three methods agree on the sign. They span 0.04 eV, or 9% of their mean size.", "parts_in_r²SCAN_eV": {"initial_state": 0.01, "screening": 0.4}, "alignment_and_images_included_in_r²SCAN_eV": 0.09, "reference_sites_in_r²SCAN": [{"neighbours": "2 Si at 1.79 to 1.80 Å", "Bader_charge_e": -0.99}]}, {"line": "Si 2p", "atom": "Si1", "which": "part of the defect itself, on no site of Si's own or sharing one", "neighbours_in_r²SCAN": "1 F at 1.64 Å and 3 Si at 2.11 to 2.16 Å", "against": "the mean line of Si's sites in the perfect crystal", "shift_eV": {"r²SCAN": -1.03, "HSE06": -0.97, "PBEsol": -0.87}, "agreement_between_methods": "The three methods agree on the sign. They span 0.16 eV, or 17% of their mean size.", "parts_in_r²SCAN_eV": {"initial_state": -0.91, "screening": -0.12}, "alignment_and_images_included_in_r²SCAN_eV": 0.43, "reference_sites_in_r²SCAN": [{"share": 0.5, "neighbours": "4 C at 1.88 to 1.89 Å", "Bader_charge_e": 2.74, "shift_from_the_mean_eV": -0.02}, {"share": 0.5, "neighbours": "4 C at 1.89 to 1.90 Å", "Bader_charge_e": 2.73, "shift_from_the_mean_eV": 0.02}]}, {"line": "C 1s", "atom": "C17", "which": "of the C at and around the defect, the one with the largest initial-state shift, which is on or near a site of its own, 4.0 Å from the nearest part of the defect", "neighbours_in_r²SCAN": "5 Si at 1.92 to 2.38 Å", "against": "the line of C on the same kind of site in the perfect crystal", "shift_eV": {"r²SCAN": 0.76, "HSE06": 0.77, "PBEsol": 0.73}, "shift_from_the_mean_line_of_all_its_sites_eV": {"r²SCAN": 0.78, "HSE06": 0.79, "PBEsol": 0.76}, "agreement_between_methods": "The three methods agree on the sign. They span 0.04 eV, or 5% of their mean size.", "parts_in_r²SCAN_eV": {"initial_state": 0.88, "screening": -0.12}, "alignment_and_images_included_in_r²SCAN_eV": 0.39, "reference_sites_in_r²SCAN": [{"share": 0.5, "neighbours": "4 Si at 1.88 to 1.90 Å", "Bader_charge_e": -2.73, "shift_from_the_mean_eV": -0.03}, {"is_this_atom's": true, "share": 0.5, "neighbours": "4 Si at 1.89 Å", "Bader_charge_e": -2.73, "shift_from_the_mean_eV": 0.03}]}], "structure_in_r²SCAN": {"shape": "One Si lies 0.48 Å from a 4-fold site of C, with 1 F at 1.64 Å and 4 Si at 2.11 to 2.73 Å. One F lies between the sites, with 2 Si at 1.64 to 1.67 Å. Those two atoms are 1.64 Å apart. The site of C that holds Si is of kind 2 of 2, which has 4 Si at 1.89 Å in the perfect crystal.", "largest_force_eV_per_Å": 0.03, "triplet_above_the_closed_shell_at_this_structure_and_k_point_eV": 2.48, "nearest_and_most_shifted_atoms": {"columns": "atom, x, y and z (Å from the defect's middle), and initial-state shift (eV; C 1s, F 1s and Si 2p) from its own site in the perfect crystal, or for one of the defect's own atoms from its reference", "rows": ["Si1 0.001 -0.312 0.761 -0.91", "F2 -0.001 0.312 -0.761 +0.01", "Si3 0.001 -0.223 -2.343 +1.36", "Si4 1.836 -1.332 1.010 -0.16", "Si5 -1.836 -1.332 1.006 -0.15", "Si6 0.007 1.809 1.156 -0.14", "C7 1.634 0.662 -2.402 +0.19", "C8 -1.632 0.658 -2.408 +0.19", "Si9 0.003 -0.235 3.491 +0.59", "Si10 -1.539 2.398 -1.632 +0.44", "Si11 1.544 2.400 -1.624 +0.44", "C12 -1.576 -1.170 2.887 +0.57", "C13 1.579 -1.166 2.891 +0.57", "C14 0.003 -2.055 -2.278 +0.64", "C15 -1.548 2.421 0.282 +0.46", "C16 1.560 2.434 0.291 +0.49", "C17 0.001 -0.257 -4.724 +0.88", "Si18 0.002 -2.105 -4.189 +0.55"]}, "references": {"F_C(+1)": "One F lies 0.86 Å from a 4-fold site of C, with 2 Si at 1.79 to 1.80 Å. The site of C that holds F is of kind 2 of 2, which has 4 Si at 1.89 Å in the perfect crystal."}, "primitive_cell_Å": ["3.0779 0.0000 0.0000", "-1.5390 2.6655 0.0000", "0.0000 0.0000 10.0772"], "supercell_matrix": [[0, 4, 0], [2, -1, -1], [-5, -2, 0]], "nearest_image_Å": 12.3}, "run_times": ["r²SCAN relaxation in VASP, with core levels and a triplet's single point, 2 runs (160 to 161 atoms): 488 to 634 s each on 16 vCPUs (AMD EPYC).", "r²SCAN relaxation of the perfect cell in VASP, with core levels and Bader charges (160 atoms): 369 s on 16 vCPUs (AMD EPYC).", "r²SCAN single point in VASP, and its Bader charges in critic2, 3 runs (160 to 161 atoms): 179 to 241 s each on 16 vCPUs (AMD EPYC).", "r²SCAN single points without a core hole and with each, in VASP, from a semilocal warm-up, 4 runs (160 to 161 atoms): 379 to 752 s each on 16 vCPUs (AMD EPYC, Intel Xeon).", "HSE06 single point without a core hole, in VASP, from a semilocal warm-up, 3 runs (160 to 161 atoms): 336 to 651 s each on 16 vCPUs (AMD EPYC, Intel Xeon).", "HSE06 single point with a core hole, in VASP, from a semilocal warm-up, 8 runs (160 to 161 atoms): 365 to 755 s each on 16 vCPUs (AMD EPYC, Intel Xeon).", "PBEsol single points without a core hole and with each, in VASP, from a semilocal warm-up, 4 runs (160 to 161 atoms): 191 to 249 s each on 16 vCPUs (AMD EPYC, Intel Xeon).", "PBEsol single point without a core hole, in VASP, from a semilocal warm-up (160 atoms): 72 s on 16 vCPUs (AMD EPYC)."]}